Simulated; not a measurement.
{"formula": "Rb3HgCl5", "space_group": "I4/mcm", "property": "relaxed structure and formation energy", "method": {"name": "r²SCAN+rVV10", "program": "dft"}, "notes": ["A learned potential took the relaxation's first steps, and DFT finished it. No distortion of lower symmetry was looked for, except any that an order of spins or orbitals brings, so the crystal may be unstable against one.", "The values with spin–orbit coupling rest on a further run, with no atom moved. All the others leave it out.", "The hull is built from a list of measured and predicted phases of these elements, in the same method. Most of those were relaxed by a learned potential and then loosely by DFT, which in a few left the potential's cell as it was.", "A label such as Rb1 counts that element's sites, in the structure's order.", "The formation energy is relative to bcc Rb, solid Hg and Cl₂ molecules.", "Our list of phases has no other structure of this formula, so none was compared.", "The gap of a halide in r²SCAN+rVV10 is typically 25 to 35% too narrow, by our tests."], "values": {"formation_energy_eV_per_atom": -1.816, "energy_above_hull_meV_per_atom": 28, "cohesive_energy_eV_per_atom": 2.9, "band_gap_eV": 2.99, "gap_is_direct": false, "least_direct_gap_eV": 3.04, "density_g_per_cm3": 3.82, "volume_Å3_per_atom": 30.65, "magnetic_order": "none", "formation_energy_with_spin_orbit_eV_per_atom": -1.816, "band_gap_with_spin_orbit_eV": 2.99, "least_direct_gap_with_spin_orbit_eV": 3.02, "dimensions_of_bonding": 3, "is_polar": false, "nearest_neighbours_Å": {"Hg–Cl": 2.49, "Rb–Cl": 3.16}, "neighbours": {"Rb1": "10 Cl (8 at 3.57 and 2 at 3.76 Å)", "Rb2": "8 Cl (2 at 3.16, 2 at 3.25 and 4 at 3.47 Å)", "Hg": "4 Cl at 2.49 Å [HgCl₄ tetrahedron, angles 103 to 113°]", "Cl1": "6 Rb (4 at 3.25 and 2 at 3.76 Å)", "Cl2": "1 Hg at 2.49 Å and 5 Rb (1 at 3.16, 2 at 3.47 and 2 at 3.57 Å)"}, "shortest_distances_of_other_pairs_Å": {"Rb–Rb": 3.7}, "lowest_mixture_of_other_formulas": [{"formula": "Rb4HgCl6", "space_group": "R-3c", "share_of_atoms": 0.815, "formation_energy_eV_per_atom": -1.927, "structure_is_by_analogy": true}, {"formula": "RbHgCl3", "space_group": "Pnma", "share_of_atoms": 0.185, "formation_energy_eV_per_atom": -1.474, "structure_is_by_analogy": true}], "energy_above_that_mixture_meV_per_atom": 28}, "structure": {"cell": {"a": 8.563, "c": 15.047}, "sites": [["Rb", "4a", 0, 0, 0.25], ["Rb", "8h", 0.1526, 0.6526, 0], ["Hg", "4b", 0, 0.5, 0.25], ["Cl", "4c", 0, 0, 0], ["Cl", "16l", 0.1604, 0.6604, 0.3535]], "relaxed_in": "r²SCAN+rVV10", "before_relaxation": {"source": "a calculated one from the Alexandria database", "space_group": "I4/mcm", "cell": {"a": 8.952, "c": 15.444}, "sites": [["Rb", "4a", 0, 0, 0.25], ["Rb", "8h", 0.1617, 0.6617, 0], ["Hg", "4b", 0, 0.5, 0.25], ["Cl", "4c", 0, 0, 0], ["Cl", "16l", 0.154, 0.654, 0.3537]]}}, "notes_on_the_results": {"notes": ["The relaxed crystal is itself among the listed phases, one from Alexandria.", "No moments survive from a start with parallel spins.", "The band gap is indirect, from the zone-boundary point k = (0, 0, 1) to Γ. The least direct gap lies at Γ. Here k is in the reciprocal axes of the conventional cell."], "on_the_method": {"known_error": "On compounds with a large volume per atom in our tests, it missed measured formation enthalpies by 0.06 eV per atom and volumes by 1.7% on average. Its competing phases and elements may have used any of our builds. Put on one zero, their energies agreed within 0.13 meV per atom in nine of ten, but about one magnetic run in fifty ended in another state."}}, "run_times": {"relaxation_and_ground_state": ["The learned potential PET-MAD, first guess at the structure, which DFT may not use (18 atoms): 13 s on 4 vCPUs (AMD EPYC).", "r²SCAN+rVV10 single point, 3 runs (18 atoms): from 11 s (16 k-points) to 23 s (16 k-points, spin-polarised) on 4 vCPUs (Intel Xeon), summing to 49 s.", "r²SCAN+rVV10 relaxation (18 atoms, 16 k-points, 5 steps): 6 s on 16 vCPUs (AMD EPYC).", "r²SCAN+rVV10 single point with band energies (18 atoms, 16 k-points, bands at 38 k-points): 9 s on 16 vCPUs (AMD EPYC).", "r²SCAN+rVV10 single point with band energies, 2 runs (18 atoms, 16 k-points): 11 s (bands at 6 k-points) and 15 s (bands at 12 k-points) on 4 vCPUs (Intel Xeon).", "r²SCAN+rVV10+SOC single point with band energies (18 atoms, 16 k-points, bands at 9 k-points): 22 s on 16 vCPUs (Intel Xeon).", "Together these used 16 vCPU-minutes."]}}